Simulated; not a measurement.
{"formula": "CuGeAsS", "space_group": "R3m", "property": "point defect", "of": {"defect": "F on S's site"}, "method": {"name": "r²SCAN supercell at one k-point, searched from several starting structures in PBEsol, corrected for its size, and set against HSE06's band edges", "program": "VASP 6.6.1, with our DFT code for the band edges and the permittivity, and pydefect 0.10.1 for the correction", "known_error": "Twenty donors' levels were 0.15 eV from measured ones on average, but the seven deeper than 0.1 eV were 0.4 off and the worst 1.4; formation energies were 0.5 eV off for Schottky and Frenkel pairs, nearly all in halides, and a like calculation of neutral oxygen vacancies was 0.8 eV off; those tests had no host whose gap r²SCAN closes."}, "notes": ["Charges from +1 to −1 were calculated, in a supercell of 48 atoms whose images lie 10.2 Å apart. There, at one mean-value k-point, away from Γ, VASP relaxed nine defect structures with PBEsol, and then, with r²SCAN, the best at each charge that the defect held. A relaxation stops, often at its first step in the second functional, once it is predicted to gain under 4 meV more in the first or 8 meV in the second, and that gain is counted. One that runs out of steps may have up to 50 meV left. The size correction (after Kumagai and Oba) uses a static permittivity of 11.7 to 11.8 by axis, from our DFT code's perturbation theory with r²SCAN. That functional gives this crystal next to no gap, so the permittivity is a rough one, from a coarse k-mesh that avoids the points of high symmetry, and with the response to a field in HSE06.", "F₂ is taken as no richer than at 1000 K and 1 bar, and all else is at 0 K.", "The remaining notes are on the crystal's structure and ground state.", "r²SCAN puts Cu's and Ag's filled d levels too high, so such a compound's gap is typically 0.6 to 1.1 eV too narrow, and can close."], "caution": "Some of these results are doubtful; see the notes after them.", "structure": {"cell": {"a": 3.843, "c": 18.811}, "sites": [["Cu", "3a", 0, 0, 0], ["Ge", "3a", 0, 0, 0.4823], ["As", "3a", 0, 0, 0.8728], ["S", "3a", 0, 0, 0.3642]], "relaxed_in": "r²SCAN", "starting_structure": "a calculated one from the Alexandria database"}, "values": {"host_band_gap_eV": 0.39, "stable_charges": [1, 0], "transition_levels": [{"charges": "+1/0", "above_valence_band_eV": 0.37, "below_conduction_band_eV": 0.02, "kind": "shallow donor"}], "formation_energy_with_fermi_level_at_valence_band_top_eV": {"+1": 0.77, "0": 1.14, "-1": 1.57}, "formation_energy_with_fermi_level_in_mid_gap_eV": 0.96, "growth_for_these_energies": {"favours_the_defect": "most", "chemical_potentials_from_elements_at_0_K_eV": {"F": -3.21, "S": -0.87}, "in_equilibrium_with": ["elemental Cu", "solid CuGe₂As₃ from Alexandria", "solid CuAs₁₀ (structure by analogy)", "solid Ge₃F₈ from the Materials Project"]}}, "ground_state": {"method": "r²SCAN", "program": "our DFT code", "energy_above_hull_meV_per_atom": 0, "magnetic_order": "none"}, "notes_on_the_results": {"notes": ["Aligned by the mean electrostatic potential, HSE06's valence-band top lies 0.51 eV below r²SCAN's, and its conduction-band bottom 0.10 eV below r²SCAN's, whose bands overlap by 0.01 eV with the supercell's settings. Since its bands meet or nearly do, r²SCAN's edges needn't be the same states as HSE06's, so whatever rests on them is rough. Unless it is said below, a deep level stays put while those edges move, so its depth changes by that edge's shift.", "The level (+1/0) is shallow: no deeper state of its electron was found by a search that began in PBEsol, and a hydrogen-like model with a calculated band mass of 0.2 free-electron masses binds it by roughly 0.02 eV. No negative state was found to be stable in the gap (though the crossing (+1/−1) lies only 0.01 eV inside the conduction band).", "At a charge of +1, it has 1 Ge at 1.80 Å, where S had 1 Ge at 2.22 Å and 3 Cu at 2.29 Å (of which 3 Cu are now 2.98 Å away), and lies 0.5 Å off the site.", "At a charge of −1 it or the atoms near it can rearrange, but the best such structure that was found misses being stable by 0.05 eV where it comes nearest: it has 3 Cu at 2.21 Å and 1 Ge at 2.63 Å, where S had 1 Ge at 2.22 Å and 3 Cu at 2.29 Å, and lies 0.9 Å off the site.", "With so narrow a gap in r²SCAN the bands are far from parabolic, so the band mass is rough, and so is a shallow level's depth. Only the nearest neighbours are listed, so longer bonds may be left out."]}, "run_times": {"this_property": ["Our DFT code, r²SCAN single point, 2 runs (4 atoms): 3 s (108 k-points) and 12 s (2,916 k-points) on 4 vCPUs (AMD EPYC).", "Our DFT code, HSE06 single point with band energies, 3 runs (4 atoms, 196 k-points): from 29 s to 47 s (both of those: bands at 3 k-points) on 16 vCPUs (AMD EPYC), summing to 1.9 min.", "Our DFT code, HSE06 single point (4 atoms, 196 k-points): 29 s on 16 vCPUs (AMD EPYC).", "Our DFT code, r²SCAN single point with band energies (4 atoms, 256 k-points, bands at 4 k-points): 7 s on 4 vCPUs (AMD EPYC).", "Our DFT code, r²SCAN DFPT permittivity and Born charges with their ground state, stopped by an error (4 atoms, 108 k-points): 5 s on 16 vCPUs (AMD EPYC).", "Our DFT code, HSE06 DFPT permittivity and Born charges with their ground state (4 atoms, 108 k-points): 8.4 min on 16 vCPUs (AMD EPYC).", "Our DFT code, r²SCAN DFPT Γ-point phonons with their ground state (4 atoms, 108 k-points): 3.8 min on 4 vCPUs (AMD EPYC).", "pydefect, finite-size charge corrections, 8 runs: 1 to 2 s each on 4 vCPUs (AMD EPYC), summing to 12 s.", "Its runs, timed or not, include those on the perfect crystal, and any on an element, but not those behind its hull of competing phases."]}}